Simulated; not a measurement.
{"formula": "LaY7O12", "space_group": "C2/c", "property": "point defect", "of": {"defect": "Zr on Y's site", "site": ["Y", "4b", 0, 0.5, 0]}, "method": {"name": "DD-RSH-CAM supercell at one k-point, with the atoms held where r²SCAN left them after a search in PBEsol, and corrected for its size", "program": "VASP 6.6.1, with our DFT code for the band gap and the permittivities, and pydefect 0.10.1 for the correction", "known_error": "Seventeen donors' levels were 0.19 eV from measured ones on average, but the six deeper than 0.1 eV were 0.4 off and the worst 1.7."}, "notes": ["Charges from +1 to −1 were calculated, in a supercell of 80 atoms whose images lie 10.7 Å apart. There, at one mean-value k-point, away from Γ, VASP relaxed eleven defect structures with PBEsol, and then, with r²SCAN, the best at each charge that the defect held. A relaxation stops, often at its first step in the second functional, once it is predicted to gain under 4 meV more in the first or 8 meV in the second, and that gain is counted. One that runs out of steps may have up to 50 meV left. The size correction (after Kumagai and Oba) uses a static permittivity of 13.7 to 13.8 by axis. Of three sites it is on the one that is lowest at a charge of +1, by 0.02 and 0.02 eV in PBEsol. Its other charges were started only there, and on another site its levels may differ. Of the five sites that Y has, only three were calculated.", "VASP then ran DD-RSH-CAM on four of the defect's structures and on the perfect cell, with the atoms held. Those are the states that were stable in r²SCAN or might become so, and the hybrid hasn't tested any other charge. The valence-band top is the perfect cell's highest level, moved by r²SCAN's step from its k-point to the true top, and the gap of 6.9 eV is DD-RSH-CAM's by our DFT code. DD-RSH-CAM's share of exact exchange falls from 100% at short range to 26% at long range, which is the inverse of the crystal's electronic permittivity, and is half way between at 0.3 Å.", "Only the nearest neighbours are listed, so longer bonds may be left out.", "In our tests on nine oxides of Zn, Cd or main-group metals, DD-RSH-CAM's gap was always wider than the measured one, by 0.7 eV on average. So this gap may be too wide, and levels may lie nearer one edge or both than is given.", "The remaining notes are on the crystal's structure and ground state.", "The gap in r²SCAN is typically 20 to 30% too narrow, by our tests."], "caution": "Some of these results are doubtful; see the notes after them.", "structure": {"cell": {"a": 15.083, "b": 10.706, "c": 10.697, "beta": 134.75}, "sites": [["La", "4a", 0, 0, 0], ["Y", "4b", 0, 0.5, 0], ["Y", "4e", 0, 0.2235, 0.25], ["Y", "4e", 0, 0.7151, 0.25], ["Y", "8f", 0.2194, 0.2513, 0.721], ["Y", "8f", 0.2463, 0.4982, 0.5269], ["O", "8f", 0.0967, 0.3718, 0.4577], ["O", "8f", 0.1067, 0.1333, 0.7555], ["O", "8f", 0.1278, 0.3584, 0.0296], ["O", "8f", 0.1333, 0.1453, 0.2381], ["O", "8f", 0.1407, 0.404, 0.7699], ["O", "8f", 0.1463, 0.107, 0.5146]], "relaxed_in": "r²SCAN", "starting_structure": "an ordered model of a disordered alloy, made by putting other elements into a structure from the Materials Project or the Crystallography Open Database and relaxing it with the learned potential PET-OMat"}, "values": {"host_band_gap_eV": 6.92, "stable_charges": [1, 0, -1], "further_charges_may_be_stable": true, "transition_levels": [{"charges": "+1/0", "above_valence_band_eV": 5.92, "below_conduction_band_eV": 1.01}, {"charges": "0/-1", "above_valence_band_eV": 6.55, "below_conduction_band_eV": 0.38}]}, "ground_state": {"method": "r²SCAN", "program": "our DFT code", "energy_above_hull_meV_per_atom": 13, "magnetic_order": "none"}, "notes_on_the_results": {"notes": ["As the Fermi level rises through the gap, the defect's charge goes from +1 to 0, then −1. (+1/0) lies 5.92 eV above the valence-band top and 1.01 eV below the conduction-band bottom. (0/−1) lies 6.55 eV above the valence-band top and 0.38 eV below the conduction-band bottom.", "Counting from the valence-band top, the study from r²SCAN's energies, in HSE06's gap of 5.6 eV, has (+1/0) at 4.55 eV. That puts (+1/0) 1.02 eV below HSE06's conduction-band bottom. That study's energy at a charge of 0 isn't plain r²SCAN's, whose self-interaction tends to spread a carrier. The trapped electron's energy is taken from its orbital, as calculated in the same structure without that carrier. Not all of that study's levels are settled.", "At a charge of +1, it has 6 O at 2.13 to 2.16 Å, where Y had 6 O at 2.27 to 2.30 Å. At a charge of 0, with one unpaired electron and 76% of the atoms' spin on one La and three Y, it has 6 O at 2.10 to 2.16 Å, where Y had 6 O at 2.27 to 2.30 Å. At a charge of −1, it has 6 O at 2.12 to 2.38 Å, where Y had 6 O at 2.27 to 2.30 Å, and lies 0.3 Å off the site.", "With self-interaction taken out, the study in r²SCAN traps an electron 1.02 eV from the conduction-band bottom, at a charge of 0. Methods can differ by half an eV or more on such a carrier, even on one structure.", "Where Zr has a partly filled d or f shell, its levels are less sure, since its structures and spins are r²SCAN's, and a hybrid too can misplace such a shell. Much of the conduction-band bottom lies on La, whose 4f levels r²SCAN misplaces, so the defect's levels are less sure than usual.", "No starting structure put a second electron into the first one's distortion, so a state with two may lie lower than any here, which would deepen its level or add one."]}, "run_times": {"this_property": ["Our DFT code, r²SCAN DFPT permittivity and Born charges with their ground state (40 atoms, 24 k-points, further k-points of its own for the field's response): 39 s on 16 vCPUs (AMD EPYC).", "Our DFT code, RPA@r²SCAN dielectric matrix at one q-point with its ground state (40 atoms, 1 k-point, 2,559 empty bands, 100 eV screening cutoff): 77 s on 16 vCPUs (AMD EPYC).", "Our DFT code, DD-RSH-CAM single point (40 atoms, 2×2×2 k-mesh): 3.0 min on 16 vCPUs (AMD EPYC).", "Our DFT code, DD-RSH-CAM's screened stand-in single point with band energies (40 atoms, 2×2×2 k-mesh, bands at 3 k-points): 4.9 min on 16 vCPUs (AMD EPYC).", "Our DFT code, r²SCAN single point (40 atoms, 24 k-points): 9 s on 16 vCPUs (AMD EPYC).", "Our DFT code, HSE06 single point with band energies (40 atoms, 2×2×2 k-mesh, bands at 3 k-points): 4.6 min on 16 vCPUs (AMD EPYC).", "Our DFT code, r²SCAN single point with band energies (40 atoms, 32 k-points, bands at 4 k-points): 17 s on 16 vCPUs (AMD EPYC).", "Our DFT code, r²SCAN DFPT Γ-point phonons, permittivity and Born charges with their ground state (40 atoms, 24 k-points, further k-points of its own for the field's response): 3.0 min on 16 vCPUs (AMD EPYC).", "pydefect, finite-size charge corrections, 18 runs: 2 to 4 s each on 4 vCPUs, summing to 50 s.", "Its runs, timed or not, include those on the perfect crystal, and the semilocal search for the defect's structures."]}}